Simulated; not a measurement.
{"formula": "Ca2IrPd3Ge4", "space_group": "P-4m2", "property": "relaxed structure and formation energy", "method": {"name": "r²SCAN", "program": "dft", "known_error": "On alloys and other crystals with few anions or none in our tests, it missed measured formation enthalpies by 0.05 eV per atom and volumes by 1.5% on average. Its competing phases and elements may have used any of our builds. Put on one zero, their energies agreed within 0.13 meV per atom in nine of ten, but about one magnetic run in fifty ended in another state."}, "notes": ["A learned potential took the relaxation's first steps, and DFT finished it. No distortion of lower symmetry was looked for, except any that an order of spins or orbitals brings, so the crystal may be unstable against one.", "The values with spin–orbit coupling rest on a further run, with no atom moved. All the others leave it out.", "The hull is built from a list of measured and predicted phases of these elements, in the same method. Most of those were relaxed by a learned potential and then loosely by DFT, which in a few left the potential's cell as it was.", "In our tests the cohesive energies of 22 transition metals missed by 0.4 eV per atom on average, and a compound carries its elements' errors in proportion.", "The states at the Fermi level are averaged over about 0.1 eV.", "A label such as Pd1 counts that element's sites, in the structure's order.", "Our list of phases has no other structure of this formula, so none was compared."], "structure": {"cell": {"a": 4.143, "c": 10.708}, "sites": [["Ca", "2g", 0, 0.5, 0.2518], ["Ir", "1a", 0, 0, 0], ["Pd", "1b", 0.5, 0.5, 0], ["Pd", "2g", 0, 0.5, 0.6386], ["Ge", "1c", 0.5, 0.5, 0.5], ["Ge", "1d", 0, 0, 0.5], ["Ge", "2g", 0, 0.5, 0.8702]], "relaxed_in": "r²SCAN", "before_relaxation": {"source": "a calculated one from the Alexandria database", "space_group": "P-4m2", "cell": {"a": 4.17, "c": 10.839}, "sites": [["Ca", "2g", 0, 0.5, 0.2519], ["Ir", "1a", 0, 0, 0], ["Pd", "1b", 0.5, 0.5, 0], ["Pd", "2g", 0, 0.5, 0.6405], ["Ge", "1c", 0.5, 0.5, 0.5], ["Ge", "1d", 0, 0, 0.5], ["Ge", "2g", 0, 0.5, 0.8698]]}}, "values": {"formation_energy_eV_per_atom": -0.697, "energy_above_hull_meV_per_atom": 33, "cohesive_energy_eV_per_atom": 4.61, "band_gap_eV": 0.0, "states_at_fermi_level_per_eV_per_atom": 0.38, "unenhanced_sommerfeld_coefficient_mJ_per_K2_per_mol_of_atoms": 0.89, "density_g_per_cm3": 7.97, "volume_Å3_per_atom": 18.38, "magnetic_order": "none", "formation_energy_with_spin_orbit_eV_per_atom": -0.692, "band_gap_with_spin_orbit_eV": 0.0, "states_at_fermi_level_with_spin_orbit_per_eV_per_atom": 0.38, "dimensions_of_bonding": 3, "is_polar": false, "nearest_neighbours_Å": {"Pd–Ge": 2.48, "Ir–Ge": 2.49, "Ca–Pd": 3.16}, "neighbours": {"Ca": "6 Pd (4 at 3.16 and 2 at 3.40 Å), 8 Ge (4 at 3.21 and 4 at 3.37 Å) and 2 Ir at 3.40 Å", "Ir": "4 Ge at 2.49 Å, 4 Pd at 2.93 Å and 4 Ca at 3.40 Å", "Pd1": "4 Ge at 2.49 Å, 4 Ir at 2.93 Å and 4 Ca at 3.40 Å", "Pd2": "5 Ge (1 at 2.48 and 4 at 2.55 Å) and 4 Ca at 3.16 Å", "Ge1 and Ge2": "4 Pd at 2.55 Å, 4 Ge at 2.93 Å and 4 Ca at 3.37 Å [distorted cuboctahedron]", "Ge3": "3 Pd (1 at 2.48 and 2 at 2.49 Å), 2 Ir at 2.49 Å and 4 Ca at 3.21 Å"}, "lowest_mixture_of_other_formulas": [{"formula": "CaPd2Ge2", "space_group": "I4/mmm", "share_of_atoms": 0.75, "formation_energy_eV_per_atom": -0.729, "structure_is_from": "the Materials Project"}, {"formula": "CaIr2Ge2", "space_group": "I4/mmm", "share_of_atoms": 0.25, "formation_energy_eV_per_atom": -0.736, "structure_is_from": "the Materials Project"}], "energy_above_that_mixture_meV_per_atom": 33}, "notes_on_the_results": {"notes": ["The formation energy is relative to fcc Ca, fcc Ir, fcc Pd (ferromagnetic in r²SCAN, unlike the real metal; the moments lower that metal by about 10 meV per Pd atom) and diamond Ge.", "No lower state came from starting with parallel spins."]}, "run_times": {"relaxation_and_ground_state": ["The learned potential PET-MAD, first guess at the structure, which DFT may not use (10 atoms): 12 s on 4 vCPUs (Intel Xeon).", "r²SCAN single point, 5 runs (10 atoms): from 13 s (196 k-points, light settings) to 29 s (486 k-points) on 4 vCPUs (AMD EPYC), summing to 1.9 min.", "r²SCAN relaxation (10 atoms, 196 k-points, 5 steps): 31 s on 4 vCPUs (AMD EPYC).", "r²SCAN single point with band energies (10 atoms, 256 k-points, bands at 126 k-points): 21 s on 16 vCPUs (AMD EPYC).", "r²SCAN single point with density of states (10 atoms, 147 k-points, 1,176-point k-mesh for the density of states): 32 s on 4 vCPUs (AMD EPYC).", "r²SCAN+SOC single point with density of states (10 atoms, 147 k-points, 1,176-point k-mesh for the density of states): 47 s on 16 vCPUs (AMD EPYC).", "Together these used 31 vCPU-minutes."]}}